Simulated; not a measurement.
{"title": "Selective deposition: a molecule's loss from a full layer of BuSH [butanethiol] on hydroxylated hexagonal La₂O₃(0001), with 10.0 OH per nm², by heat", "notation": "A star marks what is bound to the surface. Where an atom or a bond is called the face's, it may be the layer's.", "scope": "Only a few sorts of loss were searched, and “the by-product” is whatever leaves the layer. The molecule's going back as it came isn't among them. A step that takes a proton of the face's was tried only for a molecule with one nearby. No other isomer of what leaves was searched.", "series": [{"series": "Selective deposition: a molecule's loss from a layer of BuSH [butanethiol] on each surface, by heat", "what_changes": "the surface"}, {"series": "Selective deposition: a molecule's loss from a layer of each inhibitor on hydroxylated hexagonal La₂O₃(0001), with 10.0 OH per nm², by heat", "what_changes": "the inhibitor"}], "method": {"slab": "The slab was cut from the bulk crystal, with 2 layers of five planes, of which the lowest is held. Water was split on it, at places that were sought with the learned potential PET-MAD and ranked in r²SCAN+rVV10. Its top layer is an oxyhydroxide, with one OH in twelve buried. Its back is bare and relaxed. It carries a layer of C₄H₉S from BuSH, held by S–La bonds, in place of some of the face's OH (BuSH + OH* → C₄H₉S* + H₂O), with 7 in the cell, or 5.8 per nm². Learned potentials proposed that packing, and it's full by our own criterion. For each sort of loss up to three molecules were tried, from the half that the potential finds better held (or the nearest pairs, for a disulfide), and the easiest is given. A weaker one may go sooner, and the last ones later. For this record DFT relaxed all but the 45 held atoms of the slab's 192 (La₃₆C₂₈H₆₈S₇O₅₃), in a periodic cell of 11.79 by 11.79 Å at 120° (1.20 nm²) that is 35 Å high.", "dft": "Plane-wave PAW DFT, with a cutoff of 540 eV (around which the plane waves fade out), the Γ point alone, Gaussian smearing of 0.01 eV and a dipole correction. Each gas is one molecule in a box, at the same cutoff. Structures were converged on r²SCAN+rVV10's own forces, to 0.03 eV/Å unless a doubt says otherwise, by our optimiser, in which a learned potential only chooses the next point. Each energy is then a single point with a search for lower electronic states, magnetic ones included. The values in HSE06-D3(BJ), optB88-vdW, rev-vdW-DF2 and ωB97M-V are such single points on r²SCAN+rVV10's structures, and not those methods' own minima or saddles.", "search_for_reactions": "The sorts of reaction were chosen by rule, from the molecule's groups and the face's sites. Each was searched with the potential PET-MAD (PET-MAD-S 1.6, learned from r²SCAN without spin), with D3(BJ) added, from many conformers at a few sites of each kind, by climbing from half-made bonds and by driving them. DFT followed the likeliest paths of the likeliest sorts, going by their tops and by how firmly their products are held. A product is its own path's, and a lower one may lie at another site. A saddle has a negative curvature in DFT, and was followed down on both sides. No barrier was searched for between the layer and a path's own start. A lower path, or another reaction altogether, may exist.", "warnings": "The optimiser's points go through the program's interface for dynamics, which can warn of a trajectory's energy whenever the search jumps to an unrelated structure. A real change of electronic state at a given structure shows against its single point, and is then listed as a doubt.", "states": "All of these are r²SCAN+rVV10's, unless a key names another method. An atom's number is its place in the cell, and a bonded neighbour is any atom within about 1.3 times the sum of the covalent radii, which at a saddle can be a mere contact. Energies count from the surface before the step, with any arriving gas far away. An imaginary wavenumber is from DFT's curvature along a direction that the optimiser's model gave, so its size is a lower limit. A slab's gap and edges are those of the whole thin slab at its k-points, surface states and underside included, so they aren't the material's own. Where a molecule has no bound empty level, its LUMO is a state of its box. The dipole is the whole cell's, and is positive where its positive end is on top. Lists of vibrations hold the other atoms still, and so can give a smaller imaginary one. Positions are those of the molecule and the atoms that hold it, with the vacuum along +z."}, "known_errors": ["This method's transition states missed our check against measurements: r²SCAN+rVV10 put 18 of 19, mostly of small molecules on silicon and metals, lower against the gas than experiments do, and was off by 0.38 eV on average (76% of their mean size, or 3.7 decades in a rate at 250 °C), and rev-vdW-DF2 by 0.30 eV (59%). A second check judged r²SCAN+rVV10's mean errors by pass marks that we fixed beforehand. Its measurements are mostly of small molecules, and its desorptions mostly of weakly bound ones, near 200 K. The 55 free-energy barriers to desorption from metals were 22% off, mostly too high, which passes, but is no better than guessing one value for all (rev-vdW-DF2 was 30% off, mostly too low, and misses). Without Au and Ag r²SCAN+rVV10's error is 32%, which would miss. The 31 on bare oxides and graphite were 18% off, which passes (rev-vdW-DF2 was 29% off, and misses). The 20 prefactors of desorption were 1.5 decades off, mostly too high, which only just passes, but is no better than guessing one value for all. The 16 free-energy barriers to a first reaction on metals were 26% off, mostly too low, which misses (rev-vdW-DF2 was 26% off, mostly too low, and misses). The 14 free-energy barriers to a layer's decomposition on metals were 51% off, mostly too high, which misses, and is no better than guessing one value for all (rev-vdW-DF2 was 50% off, and misses). The worst was four times too high, in a perfect layer that left its fragments no free site, and 3 more layers gave no value. The 10 chances that a precursor reacts at a collision were 4.2 decades off, too high in 8, which misses, and is no better than guessing one value for all (rev-vdW-DF2 was 4.0 decades off, too high in 8, and misses). About half of those references are our estimates from the dose that saturates a face, whereas the calculation is for its best site. The 12 chances that H₂ or CH₄ reacts at a collision with a metal were 1.6 decades off, too high in 12, which passes (rev-vdW-DF2 was 1.0 decades off, too high in 10, and passes). The 43 full layers' densities were 27% off, which misses. On metals the outcome was right for 42 of 43 molecules that react on heating, and 18 of 27 that leave whole, which misses. Another 5 of its slowest cases hadn't ended. No rate was checked for a precursor of Mo, Ru or Hf, on a native oxide, or for any precursor on a layer.", "Outside the rates, energies are electronic ones, extrapolated to no smearing, with no zero-point, thermal or entropy terms and no spin–orbit coupling. They hold for this slab and coverage, and the slab's size wasn't varied for this case.", "The layer is one small, perfect patch, and its neighbours' rearranging adds noise to every energy. A molecule beside a gap, a step or an earlier loss may go much sooner. One that has made further bonds to the face or to its neighbours, which this layer leaves out, may go much later.", "These are calculated steps on ideal slabs, and no forecast of whether or where a film grows, even where the methods agree. A rule that we built on such steps called 22 of 50 published cases of selective deposition rightly (44%), where always saying “no selectivity” gets 25.", "The La₂O₃ slab isn't in its lowest form. The values here count from the slab as it was prepared, unless they say otherwise. We didn't test whether a state has taken a lower form."], "doubts": ["The ending has many forms. This is the lowest that a search found in this cell, and an adsorbate may bring about a lower one.", "Some of these results are doubtful; see the notes after them."], "reactions": [{"sort": "leaving with a proton of the face's", "equation": "C₄H₉S* + H* → BuSH", "reacting_bonds": {"where_the_path's_search_began": "with the proton of an OH bonded to three La, for the first molecule that was tried", "bonds_to_form": ["H93–S155"], "bonds_to_break": ["O86–H93"], "bonds_free_to_break_or_stay": ["S155–La74", "S155–La78", "S155–La81"]}, "outcome": "One saddle was found on the path.", "values": [{"quantity": "energy of the highest saddle, from the surface before it", "eV": {"r²SCAN+rVV10": 0.8, "HSE06-D3(BJ)": 0.93, "optB88-vdW": 0.67, "rev-vdW-DF2": 0.69, "ωB97M-V": 0.99}, "agreement": "The slab's 5 methods with dispersion agree on the sign, and span 0.32 eV, or 40% of r²SCAN+rVV10's value."}, {"quantity": "reaction energy with all the products on the surface, from the surface before it", "eV": {"r²SCAN+rVV10": 0.7, "HSE06-D3(BJ)": 0.85, "optB88-vdW": 0.53, "rev-vdW-DF2": 0.59, "ωB97M-V": 0.8}, "agreement": "The slab's 5 methods with dispersion agree on the sign, and span 0.32 eV, or 46% of r²SCAN+rVV10's value."}, {"quantity": "reaction energy with the by-product in the gas, from the surface before it", "eV": {"r²SCAN+rVV10": 1.58, "HSE06-D3(BJ)": 1.79, "optB88-vdW": 1.51, "rev-vdW-DF2": 1.28, "ωB97M-V": 1.87}, "agreement": "The slab's 5 methods with dispersion agree on the sign, and span 0.59 eV, or 37% of r²SCAN+rVV10's value."}, {"quantity": "desorption energy of the by-product, which includes the surface's relaxation afterwards, with no barrier searched for", "eV": {"r²SCAN+rVV10": 0.88, "HSE06-D3(BJ)": 0.93, "optB88-vdW": 0.98, "rev-vdW-DF2": 0.69, "ωB97M-V": 1.07}, "agreement": "The slab's 5 methods with dispersion agree on the sign, and span 0.38 eV, or 43% of r²SCAN+rVV10's value."}], "states": [{"state": "the path's start", "is": "a minimum", "energy_eV": 0.01, "lengths_Å": {"H93–S155": 2.7, "O86–H93": 0.97, "S155–La74": 3.14, "S155–La78": 3.01, "S155–La81": 3.16}}, {"state": "the saddle", "is": "a saddle", "energy_eV": 0.8, "lengths_Å": {"H93–S155": 1.46, "O86–H93": 1.53, "S155–La74": 3.29, "S155–La78": 3.78, "S155–La81": 3.52}, "angles_deg": {"O86–H93–S155": 151, "La74–S155–H93": 53, "La78–S155–H93": 99, "La81–S155–H93": 50}, "imaginary_wavenumber_per_cm": 391, "bonded_neighbours_Å": {"La74": "O64 2.30, O84 2.33, O86 2.38, O68 2.73, O72 2.82, S141 3.01, S169 3.17, S155 3.29", "La78": "O89 2.40, O84 2.43, O87 2.44, O66 2.49, O69 2.52, O72 2.56, S127 3.10", "La81": "O86 2.30, O82 2.32, O67 2.50, O72 2.51, O89 2.61, O65 2.93, S113 3.14, S155 3.52", "O86": "La81 2.30, La77 2.37, La74 2.38", "H93": "S155 1.46", "S155": "H93 1.46, C154 1.82, La74 3.29, La81 3.52"}, "bader_charges_e": {"La74": 2.05, "La78": 2.11, "La81": 2.08, "O86": -1.31, "H93": 0.27, "S155": -0.43}, "gap_eV": {"r²SCAN+rVV10": 3.32, "HSE06-D3(BJ)": 4.19}, "dipole_e_Å": 0.04}, {"state": "the path's end", "is": "a minimum", "energy_eV": 0.7, "lengths_Å": {"H93–S155": 1.35, "O86–H93": 2.36, "S155–La74": 3.36, "S155–La78": 4.17, "S155–La81": 3.71}, "bonded_neighbours_Å": {"La74": "O64 2.29, O86 2.30, O84 2.34, O72 2.91, O68 2.92, S141 2.99, S169 3.13, S155 3.36", "La78": "O89 2.40, O84 2.43, O87 2.45, O69 2.49, O66 2.49, O72 2.50, S127 3.10", "La81": "O86 2.25, O82 2.33, O67 2.48, O72 2.54, O89 2.60, O65 2.94, S113 3.13", "O86": "La81 2.25, La74 2.30, La77 2.34", "H93": "S155 1.35", "S155": "H93 1.35, C154 1.82, La74 3.36"}, "bader_charges_e": {"La74": 2.05, "La78": 2.1, "La81": 2.08, "O86": -1.33, "H93": 0.05, "S155": -0.15}, "gap_eV": {"r²SCAN+rVV10": 3.36, "HSE06-D3(BJ)": 4.21}, "dipole_e_Å": 0.18}, {"state": "the surface after the step", "is": "a minimum", "bonded_neighbours_Å": {"La74": "O86 2.28, O64 2.30, O84 2.37, O68 2.69, O72 2.84, S141 2.94, S169 3.23", "La78": "O89 2.39, O84 2.42, O87 2.45, O66 2.48, O69 2.49, O72 2.55, S127 3.10", "La81": "O86 2.24, O82 2.36, O72 2.52, O67 2.52, O89 2.62, O65 2.86, S113 3.07", "O86": "La81 2.24, La74 2.28, La77 2.37"}, "bader_charges_e": {"La74": 2.05, "La78": 2.1, "La81": 2.08, "O86": -1.33}, "gap_eV": {"r²SCAN+rVV10": 3.24, "HSE06-D3(BJ)": 4.1}, "band_edges_from_the_vacuum_eV": {"r²SCAN+rVV10": {"highest_filled": -4.83, "lowest_empty": -1.59}, "HSE06-D3(BJ)": {"highest_filled": -5.31, "lowest_empty": -1.21}}, "dipole_e_Å": -0.03}, {"state": "the leaving gas", "is": "a molecule of C₄H₁₀S", "lengths_Å": {"H93–S155": 1.34}, "bonded_neighbours_Å": {"H93": "S155 1.34", "S155": "H93 1.34, C154 1.82"}, "bader_charges_e": {"H93": -0.06, "S155": 0.0}, "homo_lumo_gap_eV": {"r²SCAN+rVV10": 5.38, "HSE06-D3(BJ)": 5.76}}], "vibrations_at_its_top": {"method": "r²SCAN+rVV10, harmonic, with imaginary wavenumbers written as negative", "moving_atoms": "C4H11OS", "zero_point_energy_less_the_reactants_eV": -0.13, "wavenumbers_per_cm": [3099, 3087, 3085, 3055, 3038, 3032, 3011, 2999, 2990, 2990, 1517, 1496, 1488, 1481, 1468, 1436, 1395, 1370, 1324, 1319, 1301, 1245, 1227, 1117, 1112, 1098, 1064, 1029, 989, 903, 899, 885, 771, 740, 728, 596, 434, 397, 349, 327, 269, 227, 182, 167, 148, 125, 117, 82, 74, 56, -355]}, "positions_Å": {"the saddle": "O66 0.05 13.05 14.13; O69 -2.16 10.50 14.41; O72 2.11 10.39 14.34; La74 2.05 8.03 15.90; La77 5.85 7.84 15.71; La78 -0.01 11.04 15.61; La81 3.93 11.42 15.74; O84 -0.05 8.67 15.10; O86 4.05 9.22 16.39; O87 -1.46 12.79 16.51; O89 1.69 12.44 16.58; H93 3.35 9.51 17.72; S127 -1.75 10.13 18.02; C151 3.39 8.48 23.48; C152 2.49 8.29 22.27; C153 2.88 9.18 21.09; C154 2.01 8.88 19.88; S155 2.23 10.04 18.50; H156 4.43 8.21 23.25; H157 3.39 9.52 23.82; H158 3.08 7.86 24.32; H159 1.45 8.49 22.55; H160 2.53 7.24 21.96; H161 2.79 10.23 21.38; H162 3.93 9.01 20.82; H163 0.95 8.94 20.14; H164 2.20 7.88 19.49", "the surface after the step": "O64 1.63 5.86 15.17; O65 5.83 10.02 14.05; O66 0.05 13.09 14.13; O67 3.36 13.40 14.38; O68 4.00 7.02 14.24; O69 -2.22 10.48 14.42; O72 2.09 10.38 14.29; La74 2.09 8.01 15.86; La77 5.85 7.86 15.77; La78 -0.04 11.03 15.51; La81 3.93 11.34 15.72; O82 5.93 12.54 15.39; O84 -0.05 8.65 15.07; O86 3.98 9.19 16.34; O87 -1.53 12.72 16.47; O89 1.66 12.20 16.72; S113 4.14 13.38 18.01; S127 -1.54 10.13 18.06; S141 0.05 7.02 17.73; S169 4.17 6.76 18.01"}}], "other_sorts_that_were_searched": [{"sort": "loss of an alkene", "equation": "C₄H₉S* → C₄H₈ + S* + H*", "outcome": "The potential ranked it behind those above, so DFT didn't follow it."}], "rates": {"about": "Rates are by transition-state theory, from each named method's energies on r²SCAN+rVV10's structures, with a value for each temperature. The spread is the range of the methods' logarithms. rev-vdW-DF2 and optB88-vdW are close kin, so their agreement shows little. Gases are ideal, with their translation, rigid rotation, symmetry number and spin. Calculated vibrations are r²SCAN+rVV10's harmonic ones, of the whole molecule and of the surface's light atoms that it engages. A small imaginary one counts as real, and any under 50 cm⁻¹ is raised to that. Every site is taken to cover 0.2 nm², to match the calculated one, to ignore its neighbours and to trap each molecule that strikes it while it's empty. Desorption follows from that by detailed balance. “At once” marks a constant over kT/h, about 10¹³ s⁻¹, where this theory fails and no spread is given. A reaction's rate is how fast an unreacted site is converted for good, if that were its only reaction. A layer's group that leaves as a molecule counts as lost only once it's in the gas. Tunnelling, other conformers and a weakly bound molecule's free gliding are left out, so the spread isn't the whole error. These are single steps on an ideal face, and not rates of growth.", "celsius": [150, 250, 350, 450], "reactions": [{"equation": "C₄H₉S* + H* → BuSH", "vibrations": "calculated", "over_its_transition_state": {"log10_prefactor_per_second_at_250_C": 12.9, "arrhenius_activation_energy_eV_at_250_C": {"r²SCAN+rVV10": 0.68, "rev-vdW-DF2": 0.56, "optB88-vdW": 0.55, "HSE06-D3(BJ)": 0.8, "ωB97M-V": 0.87}, "log10_rate_constant_per_second": {"r²SCAN+rVV10": [4.8, 6.3, 7.4, 8.1], "rev-vdW-DF2": [6.1, 7.4, 8.3, 8.9], "optB88-vdW": [6.4, 7.6, 8.4, 9.1], "HSE06-D3(BJ)": [3.3, 5.1, 6.4, 7.3], "ωB97M-V": [2.5, 4.5, 5.8, 6.8], "spread": [3.9, 3.1, 2.6, 2.3]}}, "log10_reverse_rate_constant_per_second": {"r²SCAN+rVV10": [11.8, 11.9, 11.9, 12.0], "rev-vdW-DF2": [11.8, 11.9, 12.0, 12.0], "optB88-vdW": [11.4, 11.5, 11.7, 11.8], "HSE06-D3(BJ)": [12.1, 12.1, 12.2, 12.2], "ωB97M-V": [10.6, 11.0, 11.2, 11.3], "spread": [1.5, 1.1, 1.0, 0.9]}, "desorption_of_its_by_product": {"log10_prefactor_per_second_at_250_C": 17.9, "arrhenius_activation_energy_eV_at_250_C": {"r²SCAN+rVV10": 0.77, "rev-vdW-DF2": 0.59, "optB88-vdW": 0.87, "HSE06-D3(BJ)": 0.83, "ωB97M-V": 0.96}, "log10_rate_constant_per_second": {"r²SCAN+rVV10": [8.7, 10.4, 11.6, 12.4], "rev-vdW-DF2": [10.8, 12.2, 13.1, "at once"], "optB88-vdW": [7.5, 9.5, 10.8, 11.8], "HSE06-D3(BJ)": [8.0, 9.9, 11.2, 12.1], "ωB97M-V": [6.4, 8.6, 10.1, 11.1], "spread": [4.4, 3.6, 3.0, null]}}, "log10_rate_per_site_per_second": {"r²SCAN+rVV10": [1.7, 4.9, 6.9, 8.0], "rev-vdW-DF2": [5.1, 7.2, 8.3, 8.9], "optB88-vdW": [2.5, 5.5, 7.5, 8.8], "HSE06-D3(BJ)": [-0.8, 2.9, 5.3, 6.9], "ωB97M-V": [-1.7, 2.1, 4.7, 6.4], "spread": [6.8, 5.1, 3.6, 2.5]}}]}, "notes_on_the_results": {"doubts": ["The layer is crowded, in that its weakest molecule gains 0.5 eV less than a lone one in r²SCAN+rVV10. Any one molecule's loss can relieve that, so a fast loss may only thin the layer."]}, "run_times": ["r²SCAN+rVV10 relaxation, with the learned potential PET-MAD choosing the steps, 2 runs (177 to 192 atoms): 172 to 195 s each on 16 vCPUs (AMD EPYC, Intel Xeon).", "r²SCAN+rVV10 single point, with a search for lower electronic states, 6 runs (177 to 192 atoms): 96 to 255 s each on 16 vCPUs (AMD EPYC, Intel Xeon).", "search for the step's paths with the learned potential PET-MAD and D3(BJ), 2 runs (192 atoms): 2,569 to 4,150 s each on 32 vCPUs (Intel Xeon).", "r²SCAN+rVV10 search for saddles and their ends in the DFT code, with the learned potential PET-MAD choosing the steps (192 atoms): 1,201 s on 16 vCPUs (AMD EPYC).", "r²SCAN+rVV10 relaxation of a molecule in the DFT code, with the learned potential PET-MAD choosing the steps (15 atoms): 40 s on 8 vCPUs (AMD EPYC).", "r²SCAN+rVV10 single point of a molecule in the DFT code, with a search for lower electronic states (15 atoms): 79 s on 8 vCPUs (Intel Xeon).", "rev-vdW-DF2 single point of a molecule in the DFT code, with a search for lower electronic states (15 atoms): 163 s on 8 vCPUs (Intel Xeon).", "optB88-vdW single point of a molecule in the DFT code, with a search for lower electronic states (15 atoms): 75 s on 8 vCPUs (Intel Xeon).", "HSE06-D3(BJ) single point of a molecule in the DFT code, with a search for lower electronic states (15 atoms): 90 s on 8 vCPUs (Intel Xeon).", "ωB97M-V single point of a molecule in the DFT code, with a search for lower electronic states (15 atoms): 201 s on 8 vCPUs (Intel Xeon).", "rev-vdW-DF2 single point, with a search for lower electronic states (192 atoms): 305 s on 16 vCPUs (Intel Xeon).", "optB88-vdW single point, with a search for lower electronic states (192 atoms): 72 s on 16 vCPUs (AMD EPYC).", "HSE06-D3(BJ) single point, with a search for lower electronic states (192 atoms): 466 s on 16 vCPUs (AMD EPYC).", "ωB97M-V single point, with a search for lower electronic states (192 atoms): 4,615 s on 16 vCPUs (Intel Xeon).", "rev-vdW-DF2 single points on 3 structures in the DFT code, with a search for lower electronic states (192 atoms): 395 s on 16 vCPUs (AMD EPYC).", "optB88-vdW single points on 3 structures in the DFT code, with a search for lower electronic states (192 atoms): 862 s on 16 vCPUs (Intel Xeon).", "HSE06-D3(BJ) single points on 3 structures in the DFT code, with a search for lower electronic states (192 atoms): 1,471 s on 16 vCPUs (Intel Xeon).", "ωB97M-V single points on 3 structures in the DFT code, with a search for lower electronic states (192 atoms): 7,772 s on 16 vCPUs (Intel Xeon).", "r²SCAN+rVV10 force constants by finite differences in the DFT code, 9 runs (177 to 192 atoms): 557 to 2,500 s each on 16 vCPUs (AMD EPYC, Intel Xeon).", "r²SCAN+rVV10 force constants by finite differences in the DFT code (15 atoms): 478 s on 8 vCPUs (Intel Xeon)."]}